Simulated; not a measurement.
{"molecule": "BeO", "what": "The cross section and rate for the ionisation of beryllium monoxide by electrons, with its polarisability, in the gas", "formula": "BeO", "about": "Each species is calculated as one molecule in vacuum, in its lowest form found. Molecules are chosen to fill series, and some have never been made.", "series": ["The ions of MO, in the gas"], "method": {"structure": "The lowest form found of the neutral, a singlet, from starts that the learned potential OrbMol-v2 proposed. It was relaxed in ωB97X-D3(BJ), in PySCF.", "cross_section": "The binary-encounter-Bethe (BEB) model of Kim and Rudd (Phys. Rev. A 50, 3954), a formula with no fitted constant, on the binding and kinetic energies of Hartree–Fock orbitals from PySCF 2.15.1. Those are in def2-TZVP. The level with the largest share (100%) of the orbital that ωB97X-D3(BJ)'s ion lacks is moved to ωB97M-V's vertical ionisation energy, as is any that lies above that, and the others keep Hartree–Fock's energies, which are often too deep. The rates depend strongly on those levels, so they're rougher than the peak. It's the total over all the ions that a collision gives, but leaves out excitation followed by autoionisation. Orbitals of like energies are listed together.", "on_G₀W₀'s_levels": "The same sum, on ωB97X-D3(BJ)'s orbitals in that basis, with their binding energies from PySCF's G₀W₀ (density-fitted, by analytic continuation), and with no level moved. Each estimates a band of the photoelectron spectrum, without spin–orbit coupling, though beyond about 20 eV a real band often breaks up into satellites. Levels that DFT puts deeper than 40 eV only keep DFT's energies, and are marked so. A level's make-up is Löwdin's, in the free atoms' orbitals.", "dipole_and_polarisability": "ωB97M-V without its VV10 term, in PySCF, with all electrons in x2c-TZVPPall and diffuse functions. The polarisability is the electronic part alone, from the dipole in small static fields."}, "checks_against_measurements": ["On 13 measured peak cross sections of main-group molecules (etchants, CO2 and halides of Si, Ga, Ge and Sn), BEB on Hartree–Fock's levels is off by a mean of 1.54 Å² (20.6%), and it misses the limits that were set beforehand (20% in values, 50% in their differences, and 85% of those with the right sign). Its mean signed error is -9.8%, and its largest is 3.71 Å². Its differences between related molecules are 38% off, and 10 of the 11 that are clearly not zero have the right sign. On those 13, BEB on G₀W₀'s levels is off by 22.7%, and misses the limits too. On 7 more (alcohols, oxides of nitrogen and C2H2), which are too few to judge, the two are off by 12.5% and 20.6%, or 16.1% and 19.5% with a rough value for SiMe4.", "The rates, and the cross sections away from the peak, aren't checked.", "On 240 measured photoelectron bands up to 20 eV, of 50 small closed-shell molecules with no metal (matched in order), G₀W₀ is off by a mean of 0.24 eV (1.6%) and at most 1.0 eV, which passes the limit of 3% that was set beforehand. On 58 measured first bands of closed shells, many with heavy atoms, G₀W₀ is off by a mean of 0.15 eV (1.3%) and at most 0.5 eV, which passes the limit of 3% that was set beforehand. Radicals' aren't checked.", "On 16 measured polarisabilities (of hydrides, halides, three metallocenes and OsO4), ωB97M-V is off by a mean of 0.31 Å³ (3.6%), which passes the limit of 6% that was set beforehand, as do its trends. It had no case like this one, so this counts as unchecked."], "vertical_ionisation_energy_eV": {"ωB97M-V": 9.96, "PBE0-D3(BJ)": 9.92, "r²SCAN-D4": 9.97, "B2GP-PLYP-D3(BJ)": 10.11, "CCSD(T)": 10.12}, "Hartree–Fock_orbitals_[binding_eV,kinetic_eV,electrons]": [[10.5, 48.6, 4, "moved to the ionisation energy"], [12.6, 62.3, 2], [31.3, 77.5, 2], [128.4, 183.7, 2], [556.7, 794.7, 2]], "BEB_cross_section_Å²": {"10 eV": 0.00681, "12 eV": 0.423, "15 eV": 1.14, "20 eV": 2.13, "30 eV": 3.28, "50 eV": 4.16, "70 eV": 4.33, "100 eV": 4.19, "200 eV": 3.35, "500 eV": 1.99, "1000 eV": 1.21}, "its_peak": {"eV": 71, "Å²": 4.33}, "BEB_rate_coefficient_for_Maxwellian_electrons_m³_per_s": {"kT = 2 eV": {"value": 2e-16, "with_the_methods'_highest_and_lowest_ionisation_energies": [1.8e-16, 2e-16]}, "kT = 3 eV": {"value": 1.4e-15, "with_the_methods'_highest_and_lowest_ionisation_energies": [1.3e-15, 1.5e-15]}, "kT = 5 eV": {"value": 8e-15, "with_the_methods'_highest_and_lowest_ionisation_energies": [7.6e-15, 8.1e-15]}, "kT = 10 eV": {"value": 3.5e-14, "with_the_methods'_highest_and_lowest_ionisation_energies": [3.4e-14, 3.6e-14]}}, "on_G₀W₀'s_levels": {"G₀W₀_levels_[binding_eV,kinetic_eV,electrons,make-up]": [[10.1, 49.9, 4, "90% O 2p"], [11.1, 62.8, 2, "88% O 2p"], [26.5, 79.2, 2, "89% O 2s"], [113.6, 183.4, 2, "99% Be 1s", "DFT's"], [520.5, 794.0, 2, "100% O 1s", "DFT's"]], "BEB_cross_section_Å²": {"12 eV": 0.438, "15 eV": 1.22, "20 eV": 2.23, "30 eV": 3.42, "50 eV": 4.35, "70 eV": 4.53, "100 eV": 4.39, "200 eV": 3.51, "500 eV": 2.09, "1000 eV": 1.27}, "its_peak": {"eV": 71, "Å²": 4.53}, "BEB_rate_coefficient_for_Maxwellian_electrons_m³_per_s": {"kT = 2 eV": 2e-16, "kT = 3 eV": 1.5e-15, "kT = 5 eV": 8.4e-15, "kT = 10 eV": 3.7e-14}, "agreement": "Its first level, at 10.08 eV, is 1% above ωB97M-V's vertical ionisation energy. Its peak is 5% above that on Hartree–Fock's levels, and its rate at kT = 3 eV is 4% above theirs."}, "in_ωB97M-V": {"dipole_moment_D": 6.6, "mean_polarisability_Å³": 3.97}, "atoms_in_ωB97X-D3(BJ)_Å": "Be 0.000 0.000 0.000; O -1.297 -0.215 -0.165", "run_times": ["ωB97X-D3(BJ) relaxations of a neutral species, with its vibrations, and its single points in four functionals and with spin–orbit coupling, and its ions at that structure, its Hartree–Fock orbitals and its dipole in small fields, in PySCF (2 atoms): 83 s on 4 vCPUs (AMD EPYC).", "ωB97X-D3(BJ) single points of a neutral and its cation, with the neutral's Hartree–Fock orbitals and G0W0 levels, in PySCF (2 atoms): 7 s on 4 vCPUs (AMD EPYC)."]}